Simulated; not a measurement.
{"formula": "Ba2CaP2", "space_group": "P2_1/c", "property": "phonon spectrum", "method": {"name": "harmonic phonons by finite displacements in r²SCAN+rVV10", "program": "The DFT code for the forces and phonopy 4.13 for the interpolation, with our own scripts for the force constants and sums", "known_error": "In our tests of r²SCAN on insulators without moments, the highest optical frequency at Γ, without any longitudinal shift, was typically 1.3% from the measured one (91 crystals) and the entropy at 298 K 1.2% (62), with nine in ten within about 6 and 4%, but one soft polar mode was 30% too low."}, "notes": ["The force constants are from frozen waves at 8 distinct wavevectors, on a superlattice that is at least 16 Å across.", "The LO–TO splitting is from Born charges and ε∞ found by perturbation theory with r²SCAN.", "The optical frequencies at Γ are without the shift of the longitudinal modes.", "The sums over the modes are given whether or not the crystal survives to each temperature, and leave out anharmonicity and thermal expansion.", "An instability between the calculated wavevectors could be missed, as could a weak one to a uniform strain.", "The Debye temperature is that of a Debye spectrum with the same mean frequency, and can lie far from the usual one, which rests on the sound waves.", "The dispersion's lines are in the reciprocal axes of the conventional cell, and run from Γ up to the wave that doubles the primitive cell. A point with * is interpolated, which is least sure for the lowest branches, and can make a real mode imaginary. At ζ = 0 the longitudinal modes have their shift for that direction.", "Wavevectors q are in the reciprocal axes of the conventional cell.", "The remaining notes are on the crystal's structure and ground state.", "The gap in r²SCAN+rVV10 is typically 20 to 30% too narrow, by our tests."], "structure": {"cell": {"a": 9.844, "b": 8.286, "c": 8.182, "beta": 97.67}, "sites": [["Ba", "4e", 0.0726, 0.2264, 0.0342], ["Ba", "4e", 0.3221, 0.6577, 0.943], ["Ca", "4e", 0.3758, 0.0934, 0.8509], ["P", "4e", 0.127, 0.5631, 0.2392], ["P", "4e", 0.4063, 0.1124, 0.1996]], "relaxed_in": "r²SCAN+rVV10", "starting_structure": "a calculated one from the Alexandria database"}, "values": {"has_imaginary_modes": false, "highest_frequency_cm-1": 326, "optical_frequencies_at_gamma_cm-1": [42, 46, 50, 52, 55, 56, 58, 62, 64, 64, 64, 66, 72, 74, 80, 80, 87, 89, 91, 98, 100, 103, 114, 116, 117, 118, 128, 143, 146, 147, 161, 161, 164, 167, 174, 174, 184, 186, 186, 188, 196, 203, 216, 220, 230, 236, 241, 244, 246, 260, 262, 274, 282, 294, 300, 302, 305], "highest_longitudinal_frequency_at_gamma_cm-1": 326, "frequencies_at_zone_boundary_cm-1": {"q = (0, 0, 1/2)": [26, 26, 37, 37, 50, 50, 55, 55, 60, 60, 67, 67, 71, 71, 73, 73, 77, 77, 80, 80, 88, 88, 89, 89, 110, 110, 113, 113, 126, 126, 138, 138, 152, 152, 160, 160, 170, 170, 180, 180, 189, 189, 196, 196, 209, 209, 227, 227, 244, 244, 258, 258, 268, 268, 271, 271, 300, 300, 309, 309], "q = (1/2, 0, 0)": [33, 34, 35, 37, 43, 47, 48, 50, 56, 56, 61, 64, 66, 69, 73, 76, 77, 78, 80, 83, 86, 90, 97, 100, 105, 119, 121, 123, 125, 131, 142, 145, 146, 157, 162, 164, 166, 166, 171, 183, 192, 193, 194, 198, 208, 221, 224, 232, 234, 243, 245, 248, 260, 263, 275, 294, 299, 302, 305, 312], "q = (1/2, 0, 1/2)": [33, 33, 42, 42, 44, 44, 52, 52, 60, 60, 63, 63, 72, 72, 73, 73, 79, 79, 84, 84, 88, 88, 93, 93, 109, 109, 114, 114, 131, 131, 137, 137, 152, 152, 158, 158, 172, 172, 178, 178, 191, 191, 198, 198, 206, 206, 227, 227, 246, 246, 249, 249, 263, 263, 280, 280, 300, 300, 311, 311], "q = (0, 1/2, 0)": [34, 34, 38, 38, 51, 51, 52, 52, 58, 58, 67, 67, 71, 71, 74, 74, 76, 76, 80, 80, 85, 85, 95, 95, 112, 112, 119, 119, 122, 122, 142, 142, 150, 150, 163, 163, 168, 168, 181, 181, 194, 194, 199, 199, 204, 204, 230, 230, 236, 236, 246, 246, 266, 266, 272, 272, 302, 302, 317, 317], "q = (1/2, 1/2, 0)": [36, 36, 42, 42, 45, 45, 51, 51, 62, 62, 64, 64, 68, 68, 76, 76, 81, 81, 86, 86, 88, 88, 96, 96, 103, 103, 116, 116, 129, 129, 143, 143, 153, 153, 159, 159, 167, 167, 184, 184, 190, 190, 204, 204, 205, 205, 227, 227, 234, 234, 246, 246, 266, 266, 280, 280, 304, 304, 311, 311], "q = (0, 1/2, 1/2)": [42, 42, 45, 45, 54, 54, 55, 55, 60, 60, 65, 65, 70, 70, 72, 72, 82, 82, 83, 83, 87, 87, 91, 91, 103, 103, 117, 117, 126, 126, 138, 138, 150, 150, 156, 156, 159, 159, 167, 167, 200, 200, 200, 200, 220, 220, 224, 224, 233, 233, 254, 254, 269, 269, 271, 271, 299, 299, 314, 314], "q = (1/2, 1/2, 1/2)": [42, 42, 47, 47, 50, 50, 56, 56, 60, 60, 63, 63, 66, 66, 69, 69, 82, 82, 83, 83, 88, 88, 94, 94, 105, 105, 122, 122, 125, 125, 141, 141, 154, 154, 156, 156, 162, 162, 165, 165, 194, 194, 197, 197, 218, 218, 222, 222, 234, 234, 255, 255, 271, 271, 275, 275, 298, 298, 313, 313]}, "dispersion_cm-1": {"(ζ, 0, 0)": {"ζ = 0": [0, 0, 0, 42, 46, 52, 53, 55, 56, 58, 62, 64, 64, 65, 66, 72, 74, 80, 84, 87, 89, 91, 98, 100, 105, 114, 117, 118, 128, 140, 143, 146, 147, 161, 161, 164, 171, 174, 174, 184, 186, 188, 188, 200, 203, 216, 222, 230, 236, 244, 246, 256, 260, 262, 282, 291, 294, 302, 305, 313], "ζ = 1/4*": [17, 19, 29, 43, 46, 49, 50, 54, 54, 57, 59, 62, 65, 68, 71, 73, 76, 79, 83, 86, 88, 90, 98, 100, 104, 118, 118, 121, 125, 134, 144, 146, 146, 160, 163, 163, 167, 169, 171, 183, 190, 190, 197, 201, 201, 220, 222, 231, 236, 244, 245, 252, 260, 263, 277, 294, 296, 302, 305, 312], "ζ = 1/2": [33, 34, 35, 37, 43, 47, 48, 50, 56, 56, 61, 64, 66, 69, 73, 76, 77, 78, 80, 83, 86, 90, 97, 100, 105, 119, 121, 123, 125, 131, 142, 145, 146, 157, 162, 164, 166, 166, 171, 183, 192, 193, 194, 198, 208, 221, 224, 232, 234, 243, 245, 248, 260, 263, 275, 294, 299, 302, 305, 312]}, "(0, ζ, 0)": {"ζ = 0": [0, 0, 0, 42, 46, 50, 52, 55, 56, 58, 62, 64, 64, 64, 66, 72, 74, 80, 80, 87, 89, 91, 100, 100, 103, 114, 116, 118, 122, 128, 143, 146, 158, 161, 161, 167, 174, 174, 175, 184, 186, 188, 195, 196, 205, 216, 220, 230, 236, 241, 246, 246, 262, 266, 274, 282, 299, 302, 305, 326], "ζ = 1/4*": [18, 22, 33, 46, 48, 48, 52, 52, 57, 57, 62, 66, 67, 68, 70, 73, 74, 78, 79, 86, 90, 91, 94, 95, 108, 115, 119, 120, 121, 125, 140, 144, 151, 157, 164, 167, 170, 170, 179, 186, 187, 192, 195, 195, 211, 213, 216, 231, 236, 240, 246, 247, 264, 266, 271, 279, 299, 304, 308, 324], "ζ = 1/2": [34, 34, 38, 38, 51, 51, 52, 52, 58, 58, 67, 67, 71, 71, 74, 74, 76, 76, 80, 80, 85, 85, 95, 95, 112, 112, 119, 119, 122, 122, 142, 142, 150, 150, 163, 163, 168, 168, 181, 181, 194, 194, 199, 199, 204, 204, 230, 230, 236, 236, 246, 246, 266, 266, 272, 272, 302, 302, 317, 317]}, "(0, 0, ζ)": {"ζ = 0": [0, 0, 0, 42, 46, 50, 52, 55, 56, 58, 62, 64, 64, 64, 66, 72, 74, 80, 82, 87, 89, 91, 98, 100, 112, 114, 116, 117, 118, 128, 143, 146, 147, 161, 161, 164, 174, 174, 179, 184, 186, 188, 195, 197, 203, 216, 227, 230, 236, 244, 246, 260, 262, 267, 274, 282, 294, 302, 305, 317], "ζ = 1/4*": [17, 20, 36, 42, 42, 51, 53, 53, 57, 61, 63, 65, 65, 68, 68, 73, 75, 80, 82, 84, 86, 88, 93, 100, 108, 114, 115, 119, 119, 126, 143, 144, 150, 157, 158, 163, 169, 176, 177, 182, 187, 188, 197, 200, 202, 214, 226, 231, 234, 245, 253, 262, 265, 266, 271, 279, 296, 304, 304, 315], "ζ = 1/2": [26, 26, 37, 37, 50, 50, 55, 55, 60, 60, 67, 67, 71, 71, 73, 73, 77, 77, 80, 80, 88, 88, 89, 89, 110, 110, 113, 113, 126, 126, 138, 138, 152, 152, 160, 160, 170, 170, 180, 180, 189, 189, 196, 196, 209, 209, 227, 227, 244, 244, 258, 258, 268, 268, 271, 271, 300, 300, 309, 309]}}, "density_of_states": {"bin_width_cm-1": 20, "percent_of_modes": [0, 4, 12, 14, 10, 6, 5, 7, 7, 7, 5, 5, 4, 6, 2, 5, 0]}, "mean_frequency_cm-1": 147, "mean_frequency_by_element_cm-1": {"Ba": 75, "Ca": 196, "P": 194}, "debye_temperature_of_the_mean_frequency_K": 281, "widest_gap_cm-1": 0, "zero_point_energy_meV_per_atom": 27.3, "vibrational_free_energy_meV_per_atom": {"50 K": 26, "100 K": 20, "200 K": -4, "298 K": -39, "600 K": -190, "1000 K": -449}, "vibrational_entropy_J_per_K_mol_atoms": {"50 K": 6.4, "100 K": 15.7, "200 K": 29.6, "298 K": 38.8, "600 K": 55.8, "1000 K": 68.4}, "isochoric_heat_capacity_J_per_K_mol_atoms": {"50 K": 9.9, "100 K": 17.2, "200 K": 22.3, "298 K": 23.7, "600 K": 24.6, "1000 K": 24.8}, "isochoric_specific_heat_at_298_K_J_per_g_K": 0.314, "mean_on_site_force_constant_N_per_m": {"Ba": 55, "Ca": 104, "P": 77}, "rms_displacement_along_one_axis_at_298_K_Å": {"Ba": 0.127, "Ca": 0.113, "P": 0.123}, "rms_displacement_along_one_axis_at_0_K_Å": {"Ba": 0.044, "Ca": 0.052, "P": 0.059}, "rms_displacement_by_axis_at_298_K_Å": {"Ba": {"a": 0.128, "b": 0.131, "c": 0.121}, "Ca": {"a": 0.11, "b": 0.113, "c": 0.116}, "P": {"a": 0.129, "b": 0.124, "c": 0.117}}}, "ground_state": {"method": "r²SCAN+rVV10", "program": "dft", "energy_above_hull_meV_per_atom": 0, "magnetic_order": "none"}, "notes_on_the_results": {"notes": ["The zone's boundary is listed only where a wave doubles the cell. The softest mode there has 76% of its kinetic energy on Ba and 16% on P.", "The spectrum has no gap wider than 6 cm⁻¹."]}, "run_times": {"this_property": ["r²SCAN+rVV10 single point, 139 runs: from 11 s (20 atoms, 48 k-points) to 48 s (40 atoms, 24 k-points) on 16 vCPUs, summing to 76 min.", "r²SCAN DFPT permittivity and Born charges with their ground state (20 atoms, 24 k-points, further k-points of its own for the field's response): 30 s on 16 vCPUs (AMD EPYC).", "phonopy, phonon spectrum and thermal properties from given force constants (20 atoms): 5 s on 4 vCPUs (AMD EPYC).", "phonopy, phonon density of states from given force constants (20 atoms): 3 s on 4 vCPUs (AMD EPYC).", "phonopy, phonon dispersion from given force constants (20 atoms): 2 s on 4 vCPUs (AMD EPYC).", "Together these used 20 vCPU-hours."]}}